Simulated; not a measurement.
{"material": "amorphous SiO₂/largely crystalline HfO₂ with an oxide layer of 75% Zr and 25% Sc", "family": "dipole layers between amorphous silica and largely crystalline hafnia", "design": {"dopant": "Zr", "codopant": "Sc", "share": 25}, "added_cations_1e14_per_cm2": {"Sc": 1.81, "Zr": 5.44}, "method": "Learned potentials made this structure. NEP89 quenched the two films, and PET-MAD relaxed them, and then, with every mass set to 25 u, melted the middle of the stack at 5000 K, held it at 3200 K for 4.5 ps, cooled it to 1400 K in 9 ps and then to 100 K, and relaxed it. r²SCAN at 500 eV (PAW, Γ point, dipole correction) then relaxed it for up to 12 steps, towards 0.12 eV/Å. Atoms tagged 0 stayed where the potentials put them, and those tagged 2 moved as one body. The undoped stacks' and crystalline oxides' values were calculated beforehand in the DFT code, with the same PAW files. A threshold shift is the vacuum step of a blank, which is the same stack with a layer of HfO₂, less this stack's.", "check_against_measurements": "This method missed its check: for six elements, differences between mean shifts were 0.32 V off, where 0.25 was allowed and predicting no change gives 0.44. That supports a large change's direction, and not its size. The other quantities are unchecked. Measured with Sc alone, in other stacks: −0.05 V for a whole film of its oxide, with fixed charge taken out (Adachi et al., ECS Transactions 11(4), 157, 2007). No measured shift was compared for Zr.", "limits": "There is no silicon channel, gate metal or fixed charge, and the layer was put at the interface by hand. The potentials have no explicit long-range electrostatics. PET-MAD's energies favour large dipoles more than r²SCAN's do, so it probably exaggerates differences between layers. The slab's free faces can set its gap. The melt's height is fixed by an assumed volume for each oxide, which the added thickness mostly repeats.", "note": "This is one small glass. Its step scatters from glass to glass by 0.6 to 1.2 V, depending on the layer, so only the mean of many is a prediction. A state's shares are as the DFT code divides it among the atoms, and another division would give other shares.", "zero_of_the_shifts": "The blank only adds HfO₂ to HfO₂, which should shift nothing, yet its vacuum step lies 0.26 ± 0.05 V from that of the stack with no layer, for an unknown cause. So the zero of these shifts is unsure by about that much, and those from the blank were mostly more negative than the measured ones. This layer's mean shift is negative from the blank and positive from the stack with no layer, so the calculation doesn't show which way it moves a threshold.", "threshold_shift_of_all_cells_V": {"mean": -0.095, "standard_error": 0.066, "cells": 127, "mean_from_the_stack_with_no_layer": 0.167}, "r2SCAN": {"vacuum_step_hafnia_less_silica_eV": -0.65, "slab_gap_eV": 4.124, "highest_filled_state_shares": {"Si": 0.0, "O": 0.94, "Hf": 0.06, "Zr": 0.0, "Sc": 0.0}, "lowest_empty_state_shares": {"Si": 0.03, "O": 0.38, "Hf": 0.02, "Zr": 0.41, "Sc": 0.16}, "threshold_shift_V": -0.768, "largest_force_left_eV_per_angstrom": 0.056, "dopants": {"Sc": {"effective_coordination_number": 5.36, "oxygen_bond_angstrom": 2.12, "share_of_its_oxygens_on_Si": 0.45, "share_of_its_oxygens_on_Hf": 0.45}, "Zr": {"effective_coordination_number": 4.96, "oxygen_bond_angstrom": 2.058, "share_of_its_oxygens_on_Si": 0.35, "share_of_its_oxygens_on_Hf": 0.58}}, "Si_O_Si_bridges": 39, "oxygens_on_one_Si": 17, "O_O_bonds": 0}, "structure_from_the_learned_potentials": {"cell_angstrom": [10.5, 10.5, 29.0], "elements": "Si O O Si Si Si Si O O Si Si O Si O O O O O O Si O O Si O O O O Si O Si O Si O O O O O O Si O O O Si O Si O Si Si O Si O Si Si O O Si O O O O O O O Si O Si O O O O O O O O O Hf Hf Hf O O O Hf O Hf O Hf O Hf Hf Hf O O O Hf O O Hf Hf O O Hf Hf O O O Hf O O Hf O O Hf O O O O O Hf Hf O O Hf O O Hf O O Hf Hf O O O O O O O O O O O Hf O O O O O O O Zr O O O O Zr O O Zr O O Sc Zr Zr O Sc Zr O O", "tags": "00011000001101010111011001100101111101110100111110001101111001001010101012121222221222212211211211212121112211121121212211221222211121121121112211111111111111111111111", "positions_angstrom": [[0.76, 0.581, 5.893], [4.452, 4.374, 8.059], [8.65, 3.185, 6.782], [3.33, 3.214, 13.426], [8.898, 7.402, 11.535], [4.683, 7.5, 6.593], [5.706, 1.906, 5.986], [0.191, 9.733, 6.6], [2.17, 0.05, 5.241], [8.631, 1.666, 6.193], [6.276, 6.862, 10.542], [4.836, 7.592, 10.292], [9.533, 9.768, 7.742], [0.684, 5.116, 13.65], [4.379, 6.017, 5.98], [8.953, 8.121, 12.948], [1.183, 1.844, 6.818], [1.459, 1.421, 10.309], [2.427, 3.165, 14.784], [9.711, 4.58, 10.616], [5.341, 3.475, 5.721], [5.614, 10.042, 9.319], [7.677, 4.491, 15.148], [3.704, 10.429, 7.496], [3.813, 7.754, 7.948], [4.186, 9.704, 11.903], [10.175, 7.766, 10.575], [9.352, 4.511, 7.386], [2.787, 3.875, 6.082], [1.571, 5.425, 12.348], [4.206, 8.718, 5.602], [1.402, 9.863, 15.598], [10.273, 10.128, 9.177], [4.84, 3.11, 13.994], [3.052, 4.708, 12.712], [8.833, 5.806, 11.244], [7.197, 1.58, 5.443], [7.386, 7.977, 11.066], [3.269, 4.289, 9.17], [7.647, 3.16, 14.124], [8.646, 0.603, 7.436], [3.544, 3.413, 10.476], [1.56, 3.396, 7.03], [2.054, 3.38, 8.575], [3.497, 7.324, 9.441], [2.943, 1.983, 12.429], [1.184, 8.128, 11.045], [2.869, 1.977, 10.821], [2.22, 8.196, 9.811], [7.62, 7.162, 7.741], [9.89, 1.242, 5.2], [4.726, 0.668, 8.526], [5.276, 10.321, 10.921], [5.071, 3.39, 18.159], [8.622, 8.436, 7.738], [0.327, 0.237, 10.6], [6.972, 6.534, 9.102], [4.096, 1.083, 10.057], [8.196, 0.562, 14.022], [9.582, 4.357, 8.982], [0.354, 4.46, 6.751], [9.669, 0.725, 11.575], [4.675, 0.869, 5.266], [4.265, 4.461, 6.435], [9.177, 3.328, 11.439], [3.661, 10.243, 5.871], [2.989, 5.797, 9.6], [8.454, 5.859, 7.157], [1.737, 7.019, 12.094], [5.608, 1.663, 7.603], [0.807, 4.794, 11.042], [6.298, 7.531, 6.854], [2.383, 4.87, 19.562], [6.546, 1.589, 23.798], [1.751, 8.51, 16.519], [5.108, 1.588, 22.272], [9.025, 3.359, 19.662], [10.363, 5.083, 22.268], [6.22, 10.336, 21.985], [8.99, 5.082, 23.736], [3.694, 6.843, 21.792], [10.358, 1.587, 22.269], [10.23, 4.945, 20.168], [5.105, 8.589, 22.278], [3.692, 10.341, 21.79], [7.693, 10.336, 23.37], [8.952, 3.327, 21.784], [3.449, 6.609, 19.775], [7.696, 6.835, 23.37], [7.696, 3.332, 23.368], [7.481, 1.192, 16.514], [5.844, 7.902, 13.333], [3.734, 8.593, 23.75], [0.368, 8.565, 18.261], [4.279, 6.635, 17.939], [8.946, 6.837, 21.785], [3.519, 10.471, 19.725], [8.697, 10.455, 19.637], [1.294, 8.588, 23.797], [6.855, 7.085, 17.805], [2.443, 6.837, 23.374], [0.657, 5.429, 18.458], [6.229, 3.336, 21.977], [10.407, 3.346, 18.03], [1.695, 5.364, 16.566], [3.64, 3.289, 19.623], [0.979, 3.335, 21.977], [6.551, 5.084, 23.798], [1.063, 1.497, 18.379], [7.692, 1.803, 19.323], [4.918, 5.128, 20.09], [2.445, 3.335, 23.371], [4.356, 5.284, 15.607], [9.958, 8.857, 20.04], [0.972, 6.837, 21.984], [4.492, 8.519, 19.91], [0.97, 10.338, 21.984], [6.228, 5.237, 18.121], [2.441, 10.338, 23.374], [8.986, 8.587, 23.74], [10.362, 9.643, 15.145], [6.105, 1.331, 18.096], [3.736, 1.588, 23.746], [3.701, 3.334, 21.788], [3.204, 6.926, 16.108], [6.221, 6.838, 21.986], [1.299, 5.085, 23.797], [10.357, 8.588, 22.27], [5.112, 5.085, 22.273], [6.985, 9.891, 18.677], [2.61, 2.836, 17.722], [1.227, 0.778, 16.458], [8.942, 10.338, 21.783], [10.006, 6.862, 17.811], [4.942, 1.554, 20.081], [6.546, 8.586, 23.8], [10.157, 1.524, 20.073], [9.788, 10.478, 17.914], [1.293, 1.591, 23.798], [7.637, 4.626, 19.219], [4.21, 9.124, 13.896], [5.764, 10.318, 14.246], [3.74, 5.086, 23.742], [8.986, 1.582, 23.743], [1.711, 7.232, 19.036], [5.012, 1.718, 16.26], [6.978, 5.686, 14.35], [5.898, 5.705, 11.592], [9.132, 2.06, 12.952], [10.252, 2.299, 14.596], [1.15, 9.66, 11.511], [4.587, 10.457, 18.055], [6.601, 0.252, 11.662], [0.529, 4.129, 15.321], [1.796, 10.049, 18.853], [4.616, 8.444, 16.092], [6.402, 1.584, 14.808], [2.377, 1.716, 19.946], [2.54, 10.004, 14.485], [7.351, 9.35, 13.022], [3.943, 3.387, 16.272], [5.531, 8.508, 17.917], [9.196, 4.752, 15.594], [9.461, 0.69, 15.834], [5.252, 6.026, 13.524], [3.488, 7.181, 14.13], [6.771, 4.163, 16.456]]}, "structure_after_r2SCAN": {"cell_angstrom": [10.5, 10.5, 29.0], "elements": "Si O O Si Si Si Si O O Si Si O Si O O O O O O Si O O Si O O O O Si O Si O Si O O O O O O Si O O O Si O Si O Si Si O Si O Si Si O O Si O O O O O O O Si O Si O O O O O O O O O Hf Hf Hf O O O Hf O Hf O Hf O Hf Hf Hf O O O Hf O O Hf Hf O O Hf Hf O O O Hf O O Hf O O Hf O O O O O Hf Hf O O Hf O O Hf O O Hf Hf O O O O O O O O O O O Hf O O O O O O O Zr O O O O Zr O O Zr O O Sc Zr Zr O Sc Zr O O", "tags": "00011000001101010111011001100101111101110100111110001101111001001010101012121222221222212211211211212121112211121121212211221222211121121121112211111111111111111111111", "positions_angstrom": [[0.76, 0.581, 5.893], [4.452, 4.374, 8.059], [8.65, 3.185, 6.782], [3.274, 3.23, 13.393], [8.861, 7.412, 11.508], [4.683, 7.5, 6.593], [5.706, 1.906, 5.986], [0.191, 9.733, 6.6], [2.17, 0.05, 5.241], [8.631, 1.666, 6.193], [6.241, 6.864, 10.526], [4.803, 7.606, 10.29], [9.533, 9.768, 7.742], [0.619, 5.089, 13.644], [4.379, 6.017, 5.98], [8.928, 8.133, 12.917], [1.183, 1.844, 6.818], [1.488, 1.389, 10.262], [2.38, 3.183, 14.752], [9.656, 4.565, 10.61], [5.341, 3.475, 5.721], [5.611, 10.032, 9.298], [7.624, 4.527, 15.088], [3.704, 10.429, 7.496], [3.813, 7.754, 7.948], [4.154, 9.724, 11.86], [10.116, 7.783, 10.52], [9.352, 4.511, 7.386], [2.787, 3.875, 6.082], [1.493, 5.402, 12.341], [4.206, 8.718, 5.602], [1.354, 9.898, 15.495], [10.276, 10.126, 9.164], [4.79, 3.14, 13.941], [2.987, 4.712, 12.674], [8.815, 5.816, 11.236], [7.197, 1.58, 5.443], [7.349, 7.977, 11.046], [3.268, 4.293, 9.17], [7.603, 3.192, 14.079], [8.646, 0.603, 7.436], [3.555, 3.411, 10.466], [1.56, 3.396, 7.03], [2.054, 3.38, 8.575], [3.47, 7.326, 9.435], [2.897, 1.992, 12.405], [1.126, 8.115, 11.006], [2.874, 1.976, 10.798], [2.172, 8.18, 9.781], [7.62, 7.162, 7.741], [9.89, 1.242, 5.2], [4.726, 0.668, 8.526], [5.268, 10.315, 10.897], [5.024, 3.442, 18.084], [8.622, 8.436, 7.738], [0.338, 0.235, 10.579], [6.952, 6.537, 9.092], [4.116, 1.097, 10.045], [8.143, 0.592, 13.966], [9.582, 4.357, 8.982], [0.354, 4.46, 6.751], [9.694, 0.764, 11.54], [4.675, 0.869, 5.266], [4.265, 4.461, 6.435], [9.035, 3.329, 11.388], [3.661, 10.243, 5.871], [2.971, 5.795, 9.598], [8.454, 5.859, 7.157], [1.643, 6.987, 12.049], [5.608, 1.663, 7.603], [0.752, 4.722, 11.049], [6.298, 7.531, 6.854], [2.355, 4.91, 19.48], [6.505, 1.623, 23.7], [1.702, 8.545, 16.413], [5.067, 1.622, 22.174], [8.999, 3.385, 19.556], [10.323, 5.117, 22.17], [6.18, 10.371, 21.888], [8.95, 5.116, 23.638], [3.654, 6.877, 21.695], [10.317, 1.621, 22.171], [10.192, 4.967, 20.067], [5.065, 8.623, 22.18], [3.652, 10.375, 21.692], [7.653, 10.37, 23.272], [8.912, 3.362, 21.687], [3.411, 6.647, 19.686], [7.655, 6.869, 23.273], [7.656, 3.366, 23.27], [7.445, 1.244, 16.45], [5.803, 7.926, 13.285], [3.694, 8.627, 23.652], [0.325, 8.607, 18.173], [4.232, 6.676, 17.846], [8.906, 6.872, 21.688], [3.483, 10.502, 19.632], [8.654, 10.49, 19.555], [1.253, 8.622, 23.699], [6.81, 7.12, 17.76], [2.403, 6.872, 23.277], [0.63, 5.49, 18.388], [6.188, 3.37, 21.879], [10.369, 3.382, 17.896], [1.665, 5.392, 16.506], [3.589, 3.322, 19.539], [0.939, 3.369, 21.879], [6.511, 5.118, 23.7], [1.034, 1.528, 18.298], [7.656, 1.831, 19.246], [4.888, 5.176, 19.994], [2.404, 3.369, 23.274], [4.311, 5.324, 15.517], [9.923, 8.893, 19.946], [0.932, 6.871, 21.886], [4.458, 8.556, 19.821], [0.93, 10.372, 21.886], [6.182, 5.278, 18.08], [2.4, 10.373, 23.276], [8.946, 8.622, 23.643], [10.318, 9.678, 15.037], [6.066, 1.361, 18.03], [3.696, 1.622, 23.649], [3.661, 3.368, 21.691], [3.134, 6.951, 16.033], [6.18, 6.872, 21.889], [1.259, 5.119, 23.7], [10.317, 8.622, 22.172], [5.072, 5.119, 22.176], [6.941, 9.931, 18.591], [2.57, 2.862, 17.643], [1.171, 0.799, 16.375], [8.902, 10.372, 21.686], [9.976, 6.905, 17.718], [4.901, 1.588, 19.982], [6.506, 8.621, 23.702], [10.126, 1.559, 19.97], [9.733, 10.499, 17.827], [1.253, 1.625, 23.701], [7.593, 4.636, 19.148], [4.176, 9.151, 13.863], [5.724, 10.345, 14.215], [3.699, 5.12, 23.644], [8.946, 1.616, 23.645], [1.68, 7.281, 18.944], [4.972, 1.758, 16.202], [6.945, 5.725, 14.279], [5.853, 5.7, 11.56], [9.088, 2.073, 12.908], [10.196, 2.313, 14.558], [1.12, 9.637, 11.5], [4.545, 10.485, 17.961], [6.59, 0.244, 11.64], [0.467, 4.109, 15.336], [1.764, 10.089, 18.759], [4.568, 8.464, 16.002], [6.358, 1.624, 14.754], [2.338, 1.746, 19.864], [2.508, 10.064, 14.405], [7.323, 9.356, 13.017], [3.927, 3.435, 16.215], [5.49, 8.541, 17.828], [9.141, 4.768, 15.555], [9.413, 0.704, 15.78], [5.199, 6.05, 13.487], [3.42, 7.216, 14.058], [6.698, 4.209, 16.384]]}, "run_times": ["melt and quench of 2 cells with the learned potential PET-MAD, 64 runs (167 atoms): 2,352 to 5,204 s each on 4 vCPUs (AMD EPYC, Intel Xeon).", "r²SCAN relaxation, 128 runs (167 atoms): 99 to 1,208 s each on 16 vCPUs (AMD EPYC, Intel Xeon).", "HSE06 single point, 4 runs (167 atoms): 460 to 646 s each on 16 vCPUs (AMD EPYC)."]}